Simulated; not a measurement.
{"material": "amorphous Ba₀.₆Si₀.₄O₁.₄ on Ge₇Sn", "family": "amorphous insulators on silicon, germanium and other cubic channels", "design": {"channel": "Ge7Sn", "host": "Ba", "guest": "Si", "share": 0.4, "nitrogen": 0}, "what": "one cell of amorphous Ba₀.₆Si₀.₄O₁.₄", "formula": "Ba25O59Si17", "method": "Quenched from the melt with the learned potential PET-MAD, which also gave the vibrations, and relaxed with its cell in r²SCAN (our DFT code). The gap with vibrations is from one snapshot, so its difference from the gap at rest is noisy. A gap is at Γ. It passes over one filled level for every 20 anions, and up to as many empty ones that are spread over fewer than ten atoms. The optical permittivity is from r²SCAN in VASP.", "check_against_measurements": {"summary": "This method failed its check, against internal photoemission from one group on 12 channels and photoemission from seven groups on silicon. Between channels, a change in the insulator's conduction edge over the channel's valence edge was 0.68 eV off (root mean square), where 0.5 was allowed and predicting no change gives 0.70. A change of insulator was 0.69 eV off for electrons, against 0.64, and 0.87 for holes, against 0.92. Without silica, both were about twice as far off as predicting no change. Against internal photoemission, the conduction edges of insulators other than silica lay 0.5 eV too low on silicon, on average, and 0.5 eV too high on germanium. Barriers for holes were 0.7 eV too high on average, and Al₂O₃'s and HfO₂'s on silicon 0.9 to 2.3 eV too high. Nine of the alloy channels weren't compared, SiGe among them. The channel's gap, which the barrier for electrons subtracts, is unchecked, as are the density, the permittivity and the bonds.", "properties": {}}, "caveats": ["By our own rule, a cell is partly crystallised if its cations' strongest Bragg peak is over half a perfect crystal's. Glassy ones have 0.15 to 0.4 of it, and some lie between.", "The hybrid's gaps of these glasses can miss those of real films by about 2 eV either way. Silica's is 9.9 eV against a measured 8.9 (Afanas'ev and Stesmans, 2000)."], "quench_ps": 13.8, "partly_crystallised": false, "density_g_cm3": 4.397, "optical_permittivity_zz": 2.838, "gap_ev": {"r2scan": 4.125, "hse06": 5.075, "dielectric_dependent_pbe0": 6.694, "dielectric_dependent_pbe0_with_vibrations": 6.501}, "cations": {"Ba": {"anions_around": 6.48, "median_bond_angstrom": 2.754}, "Si": {"anions_around": 4.0, "median_bond_angstrom": 1.627}}, "largest_force_left_ev_angstrom": 0.019, "structure_from_learned_potential": {"lattice_angstrom": [[12.258, 0.0, 0.0], [0.0, 12.258, 0.0], [0.0, 0.0, 12.258]], "sites_fractional": [["O", 0.0733, 0.1369, 0.9622], ["O", 0.304, 0.7913, 0.9849], ["Si", 0.6952, 0.1722, 0.8027], ["O", 0.9728, 0.965, 0.0443], ["Ba", 0.8771, 0.9194, 0.2243], ["Si", 0.3014, 0.0567, 0.0761], ["O", 0.0142, 0.1853, 0.5814], ["Ba", 0.7325, 0.4906, 0.9587], ["O", 0.9141, 0.9937, 0.4272], ["O", 0.4047, 0.317, 0.609], ["Ba", 0.8419, 0.4789, 0.2795], ["O", 0.5064, 0.8431, 0.4141], ["Si", 0.9828, 0.8881, 0.4679], ["O", 0.7913, 0.8074, 0.696], ["O", 0.4719, 0.4304, 0.0026], ["Ba", 0.5071, 0.2208, 0.9891], ["Ba", 0.584, 0.0274, 0.2102], ["Ba", 0.0619, 0.067, 0.7682], ["O", 0.6239, 0.5932, 0.5817], ["Ba", 0.8298, 0.6537, 0.5341], ["O", 0.932, 0.781, 0.4099], ["Si", 0.1291, 0.2292, 0.5374], ["Si", 0.3333, 0.6703, 0.0307], ["Ba", 0.4516, 0.0581, 0.7214], ["O", 0.4801, 0.6305, 0.4073], ["O", 0.5808, 0.929, 0.6031], ["O", 0.1793, 0.0059, 0.1047], ["O", 0.8523, 0.7138, 0.9662], ["O", 0.6852, 0.592, 0.3721], ["O", 0.9879, 0.6995, 0.7026], ["Si", 0.4177, 0.7452, 0.4498], ["O", 0.5704, 0.2511, 0.2098], ["O", 0.754, 0.1478, 0.1565], ["Ba", 0.885, 0.2332, 0.9988], ["O", 0.4317, 0.8678, 0.821], ["O", 0.0935, 0.5492, 0.9234], ["O", 0.6478, 0.186, 0.677], ["O", 0.3527, 0.365, 0.3252], ["O", 0.3052, 0.7632, 0.3866], ["O", 0.1128, 0.8878, 0.4477], ["Si", 0.0598, 0.0621, 0.0706], ["Ba", 0.4889, 0.4521, 0.2225], ["Ba", 0.5656, 0.7486, 0.7166], ["Ba", 0.5069, 0.2339, 0.4261], ["O", 0.381, 0.0134, 0.1714], ["O", 0.6839, 0.2929, 0.8624], ["O", 0.1246, 0.3652, 0.5195], ["Si", 0.705, 0.2615, 0.2054], ["O", 0.0602, 0.4594, 0.3308], ["Ba", 0.6009, 0.7319, 0.212], ["Si", 0.4654, 0.5485, 0.9457], ["O", 0.9686, 0.8888, 0.6042], ["O", 0.304, 0.1888, 0.0698], ["O", 0.2216, 0.2061, 0.6356], ["O", 0.399, 0.7317, 0.5788], ["O", 0.3355, 0.5825, 0.9246], ["O", 0.935, 0.475, 0.5092], ["O", 0.5511, 0.4363, 0.4569], ["Ba", 0.1258, 0.6816, 0.294], ["Ba", 0.9346, 0.1851, 0.368], ["O", 0.6145, 0.0859, 0.8672], ["O", 0.7361, 0.3641, 0.1251], ["O", 0.9227, 0.4233, 0.898], ["Ba", 0.2445, 0.371, 0.9431], ["O", 0.9597, 0.7349, 0.1574], ["O", 0.1291, 0.577, 0.5019], ["Si", 0.0578, 0.4708, 0.4624], ["O", 0.6271, 0.026, 0.4162], ["Ba", 0.7727, 0.0243, 0.595], ["Si", 0.5349, 0.9588, 0.4832], ["O", 0.759, 0.6291, 0.1446], ["Si", 0.9228, 0.8146, 0.7119], ["O", 0.4244, 0.0322, 0.4908], ["O", 0.9308, 0.5422, 0.0764], ["Si", 0.5903, 0.5616, 0.4581], ["Si", 0.3226, 0.8871, 0.889], ["O", 0.1614, 0.1794, 0.4194], ["O", 0.3604, 0.2404, 0.8055], ["Ba", 0.1804, 0.2993, 0.2319], ["O", 0.214, 0.89, 0.8138], ["Ba", 0.777, 0.9203, 0.9337], ["O", 0.2391, 0.4032, 0.7284], ["O", 0.5498, 0.5624, 0.848], ["O", 0.2646, 0.6378, 0.1337], ["O", 0.4708, 0.6464, 0.0465], ["O", 0.7534, 0.2873, 0.3264], ["Ba", 0.0392, 0.4881, 0.7239], ["Ba", 0.1903, 0.77, 0.6115], ["Si", 0.3073, 0.2947, 0.697], ["Ba", 0.2622, 0.994, 0.3539], ["O", 0.02, 0.1307, 0.1784], ["Ba", 0.5833, 0.3947, 0.6898], ["Si", 0.8722, 0.6661, 0.0865], ["O", 0.6979, 0.8836, 0.1324], ["O", 0.064, 0.3771, 0.058], ["O", 0.9563, 0.889, 0.8141], ["Si", 0.0077, 0.4744, 0.9891], ["Ba", 0.0688, 0.7763, 0.9532], ["O", 0.3378, 0.0046, 0.9559], ["Ba", 0.3257, 0.4775, 0.4947], ["O", 0.8184, 0.1208, 0.8065]]}, "structure_after_r2scan": {"lattice_angstrom": [[12.535, 0.542, -0.206], [0.542, 12.238, -0.017], [-0.206, -0.017, 11.977]], "sites_fractional": [["O", 0.0147, 0.0308, 0.9992], ["O", 0.2975, 0.8113, 0.9895], ["Si", 0.6988, 0.1672, 0.7876], ["O", 0.089, 0.9124, 0.1802], ["Ba", 0.8643, 0.9384, 0.2307], ["Si", 0.3044, 0.0765, 0.0676], ["O", 0.0641, 0.2024, 0.6145], ["Ba", 0.7347, 0.4881, 0.9502], ["O", 0.9118, 0.0063, 0.4443], ["O", 0.4067, 0.3702, 0.6072], ["Ba", 0.8451, 0.4653, 0.2709], ["O", 0.4758, 0.8428, 0.4077], ["Si", 0.9803, 0.8924, 0.4797], ["O", 0.7886, 0.8064, 0.6907], ["O", 0.4757, 0.4455, 0.0016], ["Ba", 0.5345, 0.238, 0.9833], ["Ba", 0.5675, 0.0383, 0.1965], ["Ba", 0.0367, 0.045, 0.7774], ["O", 0.6345, 0.595, 0.5817], ["Ba", 0.8331, 0.654, 0.5258], ["O", 0.9257, 0.7951, 0.4122], ["Si", 0.1649, 0.2351, 0.5468], ["Si", 0.3286, 0.6869, 0.03], ["Ba", 0.4424, 0.0675, 0.7184], ["O", 0.4873, 0.6303, 0.4027], ["O", 0.5628, 0.9246, 0.5974], ["O", 0.1849, 0.0904, 0.124], ["O", 0.8218, 0.6945, 0.949], ["O", 0.6895, 0.5873, 0.3689], ["O", 0.9819, 0.6848, 0.6995], ["Si", 0.4094, 0.7389, 0.4468], ["O", 0.5817, 0.2527, 0.2288], ["O", 0.7394, 0.1403, 0.1295], ["Ba", 0.8899, 0.2169, 0.0052], ["O", 0.4118, 0.8827, 0.8188], ["O", 0.0861, 0.5366, 0.9253], ["O", 0.6488, 0.1869, 0.6591], ["O", 0.3593, 0.3724, 0.3141], ["O", 0.2961, 0.742, 0.3817], ["O", 0.1075, 0.8837, 0.4633], ["Si", 0.0691, 0.0335, 0.1244], ["Ba", 0.5034, 0.4564, 0.2235], ["Ba", 0.5566, 0.7511, 0.7174], ["Ba", 0.4923, 0.2399, 0.4325], ["O", 0.3774, 0.999, 0.1532], ["O", 0.6935, 0.2864, 0.8524], ["O", 0.1448, 0.3694, 0.5119], ["Si", 0.7096, 0.2525, 0.201], ["O", 0.0623, 0.4572, 0.3184], ["Ba", 0.6046, 0.7426, 0.2152], ["Si", 0.4667, 0.5649, 0.9465], ["O", 0.9646, 0.8848, 0.6186], ["O", 0.3407, 0.1994, 0.0573], ["O", 0.2744, 0.2222, 0.6292], ["O", 0.3956, 0.7259, 0.5786], ["O", 0.3392, 0.6063, 0.9144], ["O", 0.9428, 0.4637, 0.4983], ["O", 0.5686, 0.4347, 0.4533], ["Ba", 0.1064, 0.7071, 0.2867], ["Ba", 0.9568, 0.1949, 0.4069], ["O", 0.6206, 0.0856, 0.8501], ["O", 0.7224, 0.3583, 0.1187], ["O", 0.9249, 0.4096, 0.8956], ["Ba", 0.2616, 0.3993, 0.9549], ["O", 0.9318, 0.7436, 0.1381], ["O", 0.1151, 0.5819, 0.4927], ["Si", 0.0623, 0.4707, 0.4523], ["O", 0.6175, 0.9915, 0.4001], ["Ba", 0.7511, 0.0038, 0.5838], ["Si", 0.5192, 0.9536, 0.4714], ["O", 0.7539, 0.6221, 0.1402], ["Si", 0.917, 0.8028, 0.7178], ["O", 0.4193, 0.046, 0.4724], ["O", 0.9295, 0.5366, 0.0743], ["Si", 0.6002, 0.5592, 0.4564], ["Si", 0.3018, 0.898, 0.883], ["O", 0.1787, 0.1725, 0.4281], ["O", 0.4024, 0.2728, 0.8028], ["Ba", 0.19, 0.2929, 0.2351], ["O", 0.1956, 0.8827, 0.8058], ["Ba", 0.7603, 0.912, 0.927], ["O", 0.2362, 0.4123, 0.7413], ["O", 0.5512, 0.5775, 0.8528], ["O", 0.2489, 0.6481, 0.1168], ["O", 0.4625, 0.6571, 0.0561], ["O", 0.7835, 0.2682, 0.3117], ["Ba", 0.0346, 0.4674, 0.7187], ["Ba", 0.1845, 0.7532, 0.623], ["Si", 0.329, 0.3245, 0.6987], ["Ba", 0.2529, 0.9736, 0.3413], ["O", 0.9949, 0.117, 0.2023], ["Ba", 0.5893, 0.4036, 0.6836], ["Si", 0.856, 0.6612, 0.0753], ["O", 0.6921, 0.8884, 0.1268], ["O", 0.072, 0.3607, 0.0551], ["O", 0.9449, 0.8673, 0.8303], ["Si", 0.0067, 0.4613, 0.9878], ["Ba", 0.0706, 0.764, 0.9712], ["O", 0.2911, 0.0218, 0.941], ["Ba", 0.3179, 0.5038, 0.4672], ["O", 0.8201, 0.1059, 0.7924]]}, "run_times": ["r²SCAN and HSE06 on the channel's crystal in our DFT code (8 atoms): 55 s on 16 vCPUs (Intel Xeon).", "melt, quench and vibrations of the glass with PET-MAD, 6 runs (101 atoms): 2,441 to 2,555 s each on 4 vCPUs (AMD EPYC).", "r²SCAN relaxation of the glass in our DFT code, 6 runs (101 atoms): 226 to 687 s each on 16 vCPUs (AMD EPYC, Intel Xeon).", "levels of the glass in our DFT code, once with HSE06 and twice with dielectric-dependent PBE0, 6 runs (101 atoms): 217 to 261 s each on 16 vCPUs (AMD EPYC).", "melt and quench of the insulator on the channel with PET-MAD, 10 runs (236 atoms): 516 to 1,487 s each on 16 vCPUs (AMD EPYC, Intel Xeon).", "r²SCAN relaxation of the stack in our DFT code, 10 runs (236 atoms): 444 to 977 s each on 16 vCPUs (AMD EPYC, Intel Xeon)."]}